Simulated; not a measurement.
{"formula": "RbAg3S2", "space_group": "C2/m", "property": "orbital make-up of the electronic states", "method": {"name": "r²SCAN, with Löwdin's projections of the states", "program": "our DFT code", "known_error": "In our tests on 61 crystals, our DFT code and VASP agreed within 0.05 eV on a centre and 1 point on a share nine times in ten, but another choice of orbitals often changes a share by 10 to 60% of itself, and typically moves a centre by 0.1 eV, or by 0.3 for an early metal's d and 0.7 for a metal's p."}, "notes": ["Our DFT code projects the states on free atoms' orbitals, made orthogonal by Löwdin's method, and our own script averages over energy, so counts and shares are approximate.", "A shell's centre is the mean energy of the middle 80% of its filled states, over all its element's atoms, and its marks are the means around their 10% and 90% points. Its count includes its share of the bonds, so a formally empty shell has one too.", "Energies are from the valence-band top, and states are counted down to −12 eV, or −17 for Rb 4p and S 3p. A shell may have gaps between its marks, so its centre is a mean and needn't be a level. Weight in a distant band can pull a mark far out, and the centre too.", "The shares of the highest filled and the lowest empty state are means over any states that are degenerate with them. Those within 0.3 eV can differ, since a flatter band nearby can outweigh that state.", "These states are calculated without spin–orbit coupling, which would split Rb 4p.", "The remaining notes are on the crystal's structure and ground state.", "r²SCAN puts Cu's and Ag's filled d levels too high, so such a compound's gap is typically 0.6 to 1.1 eV too narrow, and can close."], "caution": "Some of these results are doubtful; see the notes after them.", "structure": {"cell": {"a": 16.073, "b": 4.298, "c": 8.858, "beta": 114.34}, "sites": [["Rb", "4i", 0.1329, 0, 0.0414], ["Ag", "4i", 0.0604, 0, 0.4054], ["Ag", "4i", 0.3111, 0, 0.5865], ["Ag", "4i", 0.4025, 0, 0.3493], ["S", "4i", 0.1967, 0, 0.704], ["S", "4i", 0.4805, 0, 0.773]], "relaxed_in": "r²SCAN", "starting_structure": "a calculated one from the Materials Project"}, "values": {"filled_shells": {"Rb 4p": {"electrons_per_atom": 6.0, "centre_eV": -11.22, "lower_mark_eV": -11.3, "upper_mark_eV": -11.1}, "Ag 4d": {"electrons_per_atom": 9.8, "centre_eV": -3.95, "lower_mark_eV": -5.2, "upper_mark_eV": -2.2}, "S 3p": {"electrons_per_atom": 5.0, "centre_eV": -2.74, "lower_mark_eV": -5.3, "upper_mark_eV": -0.7}}, "shares_within_0.3_eV_of_the_valence_band_top_percent": {"S 3p": 68, "Ag 4d": 30, "the rest": 3}, "shares_within_0.3_eV_of_the_conduction_band_bottom_percent": {"S 3p": 30, "Ag 4d": 9, "the rest": 61}, "shares_of_the_highest_filled_state_percent": {"S 3p": 72, "Ag 4d": 27, "the rest": 1}, "shares_of_the_lowest_empty_state_percent": {"S 3p": 22, "Ag 4d": 9, "the rest": 68}}, "ground_state": {"method": "r²SCAN", "program": "our DFT code", "energy_above_hull_meV_per_atom": 9, "magnetic_order": "none"}, "notes_on_the_results": {"notes": ["The highest energy at which Rb 4p holds most of the states is −11.03 eV, and the next band begins 5.35 eV above that.", "The rest of the states lies in shells that aren't named, such as most elements' outer s, or in no orbital, as between the atoms. At the conduction-band bottom it is so large that the named shells are a poor description. Most metals' empty p shells aren't projected on, so their neighbours' counts and shares take in part of that weight.", "The remaining notes are on the crystal's structure and ground state.", "Another structure of this formula, one from OQMD in space group P-3m1, lies 6 meV per atom below the crystal."]}, "run_times": {"this_property": ["Our DFT code, r²SCAN single point with density of states (12 atoms, 196 k-points, 1,372-point k-mesh for the density of states): 42 s on 16 vCPUs (AMD EPYC)."]}}